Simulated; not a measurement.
{"formula": "In3(PO4)2", "space_group": "I-43d", "property": "surface energy and band edges", "of": {"face": "(3 1 0)", "terminations": ["O (out of PO2), with In3O2 (out of In4O4) at 0.50 Å, 2 O at 0.88 Å, PO (out of PO2) at 1.10 Å and In2O4 at 1.43 Å beneath it as cut", "O (out of PO2), with InO2 (out of In4O4) at 0.50 Å, 2 O at 0.88 Å, PO (out of PO2) at 1.10 Å and In2O4 at 1.43 Å beneath it as cut"]}, "method": {"name": "r²SCAN on a slab", "program": "dft"}, "notes": ["The cut isn't flat, but goes round some atoms.", "The cut breaks 10.1 In–O (2.10 to 2.47 Å) and 1.0 In–In (2.66 Å) bonds per nm², for the two new faces together.", "The slab's two sides differ, so its energy and stress are their means, and any pair of numbers is in the order of the terminations.", "The slab is bare and stoichiometric. A learned potential (PET-OMat) chose its cut.", "The remaining notes are on the crystal's structure and ground state.", "The gap in r²SCAN is typically 20 to 30% too narrow, by our tests."], "caution": "Some of these results are doubtful; see the notes after them.", "values": {"mean_surface_energy_J_per_m2": null, "ionisation_energy_eV": null, "electron_affinity_eV": null}, "structure": {"cell": {"a": 11.165}, "sites": [["In", "24d", 0.2558, 0, 0.25], ["P", "16c", 0.0452, 0.0452, 0.0452], ["O", "16c", 0.214, 0.214, 0.214], ["O", "48e", 0.0376, 0.3812, 0.1263]], "relaxed_in": "r²SCAN", "starting_structure": "a measured one from the Crystallography Open Database", "slab": {"atoms": 260, "thickness_A": 17.7, "surface_cell": {"a": 11.17, "b": 18.52, "gamma": 107.5}}}, "ground_state": {"method": "r²SCAN", "program": "dft", "energy_above_hull_meV_per_atom": 0, "magnetic_order": "none"}, "notes_on_the_results": {"notes": ["As cut, the slab has an electric field inside, from a polar cut or from charge that passes between its sides, and it wasn't relaxed. Another termination of this face needn't have one. Such a field tilts a slab's levels, and makes its energy depend on its thickness. So its figures are unreliable, and none is given as a value."], "on_the_method": {"known_error": "None applies, since it gives no value."}}, "run_times": {"this_property": ["The learned potential PET-OMat, first guess at the structure, which DFT may not use (52 atoms): 8 s on 4 vCPUs (AMD EPYC).", "The learned potential PET-OMat, screening and relaxations of candidate slabs, 7 runs: from 9 s (at most 128 atoms) to 11 min (at most 200 atoms, 2 faces) on 16 vCPUs, summing to 43 min.", "r²SCAN single point, 17 runs: from 16 s (104 atoms, 4 k-points, cell with vacuum) to 14 min (260 atoms, 15 k-points, cell with vacuum) on 16 vCPUs, summing to 94 min.", "r²SCAN single point, 5 runs: from 70 s (52 atoms, 36 k-points) to 9.8 min (52 atoms, 324 k-points) on 4 vCPUs (Intel Xeon), summing to 20 min.", "r²SCAN single point, 2 runs (52 atoms): 7 s (300 k-points) and 11 s (360 k-points) on one H100 GPU.", "r²SCAN relaxation in a fixed cell, 3 runs (104 atoms, cell with vacuum): from 8 s (4 k-points, 13 steps) to 11 s (16 k-points, 7 steps) on one H100 GPU, summing to 27 s.", "r²SCAN relaxation in a fixed cell, 8 runs (cell with vacuum): from 35 s (104 atoms, 4 k-points, 7 steps) to 24 min (156 atoms, 16 k-points, 10 steps) on 16 vCPUs, summing to 45 min.", "r²SCAN single point with band energies, 2 runs (156 atoms, cell with vacuum): 1.8 min (25 k-points, bands at 8 k-points) and 7.1 min (9 k-points, bands at 14 k-points) on 16 vCPUs.", "r²SCAN single point with band energies, 2 runs (52 atoms, bands at 1 k-point): 20 s (2×2×2 k-mesh) and 32 s (3×3×3 k-mesh) on 4 vCPUs (Intel Xeon).", "HSE06 single point with band energies (52 atoms, 2×2×2 k-mesh, bands at 1 k-point): 72 s on 16 vCPUs (AMD EPYC).", "HSE06 single point, 3 runs (104 atoms, 4 k-points, cell with vacuum): 2.4 to 6.6 min each on 16 vCPUs, summing to 13 min.", "Together these used 56 vCPU-hours and 45 s of an H100.", "These runs were for 6 cuts of its faces together."]}}